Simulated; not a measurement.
{"formula": "BaPd3Rh4O12", "space_group": "Im-3", "property": "optical response and colour of a metal", "method": {"name": "r²SCAN", "program": "dft", "known_error": "In our tests on 21 metals, its reflectance near 633 nm missed the measured one by 4 percentage points in the median, but by 19 to 28 in copper, TiN and AuAl₂, and in an earlier test by 38 in VN."}, "notes": ["The spectrum is that of independent particles, without local fields or spin–orbit coupling. The free electrons' damping isn't calculated, but taken as 0.1 eV. The transitions between bands are smeared by 0.1 eV, and their lifetimes, which would smooth peaks and dips, are left out.", "A reflectance is a flat surface's at normal incidence, and the colour is that of its mirror reflection in daylight. They and ε are means over polarisations. The film is free-standing and has that mean ε, and the sunlight is AM1.5G. The sphere is far smaller than the wavelength, and a value for a range is a mean over photon energy.", "These are the figures of the magnetic order that is given, and can change much with that order. The plasma energy and colour can be far off if the moments are false.", "The lowest plasmon is taken as the first energy at which ε₁ rises through zero with an ε₂ under 2, or under 5 if that zero is sharp. The strongest peak of energy loss can lie far higher. Over 8 eV ε₁ often grazes zero, so the plasmon can be many eV wide, and another zero could have counted. Its energy hasn't been tested against measurement.", "The remaining notes are on the crystal's structure and ground state.", "Without a U, r²SCAN can turn an insulating oxide or halide with moments into a metal.", "r²SCAN can give a metal moments that are too large, or that the real one lacks, and can choose the wrong order."], "values": {"unscreened_plasma_energy_of_free_electrons_eV": 1.45, "lowest_plasmon_eV": 20.88, "interband_onset_eV": null, "reflectance_percent": {"450 nm": 39, "550 nm": 33, "633 nm": 31, "650 nm": 31}, "permittivity_at_633_nm": {"ε1": 8.2, "ε2": 6.6}, "interband_ε2": {"0.5 eV": 28, "0.75 eV": 10, "1 eV": 5.2, "1.25 eV": 2.6, "1.5 eV": 5.3, "2 eV": 6.4, "3 eV": 9.2, "5 eV": 6.8}, "colour_CIELAB": {"L*": 65, "a*": -4, "b*": -7, "C*": 8}, "sunlight_absorbed_by_an_opaque_piece_percent": 65, "daylight_through_a_10_nm_film_percent": 45, "absorption_of_a_small_sphere_in_water_um2_per_um3": {"400 to 700 nm": 12, "700 to 1350 nm": 7.6}, "mean_interband_ε2_from_800_to_2500_nm": 7.8}, "structure": {"cell": {"a": 7.6}, "sites": [["Ba", "2a", 0, 0, 0], ["Pd", "6b", 0, 0.5, 0.5], ["Rh", "8c", 0.25, 0.25, 0.25], ["O", "24g", 0, 0.1812, 0.3115]], "relaxed_in": "r²SCAN", "starting_structure": "a calculated one from the Alexandria database"}, "ground_state": {"method": "r²SCAN", "program": "dft", "energy_above_hull_meV_per_atom": 60, "magnetic_order": "ferromagnetic"}, "notes_on_the_results": {"notes": ["The mean ε₁ first rises through zero at 1.06 eV, but with an ε₂ of 4.1 that is too damped to count as a plasmon. With such a loss a zero counts only if its width is under a fifth of its energy, and this one's width is 0.28 eV, which depends on the assumed damping. The lowest zero that is sharp, or has little loss, is the plasmon at 20.88 eV.", "Up to 8 eV, the mean ε₂ of the transitions between bands has a local peak of 13 at 2.6 eV. It is already over 1 at 0.3 eV, the lowest energy that is looked at, so no onset is given. A clear window, in which it stays under 1 just above the plasmon, is looked for only where the plasmon lies under 5 eV.", "Between 0.5 and 5 eV, a small sphere of it in water absorbs with its most prominent peak at 1.02 eV, where its cross-section for each volume is 18 μm² per μm³ and ε is −1.2 + 5.0i. By 5 eV that cross-section has risen further, to 47. The sphere's plasmon needs ε₁ near −3.5 and a small ε₂."]}, "run_times": {"this_property": ["r²SCAN single point with independent-particle optics (20 atoms, 8×8×8 k-mesh, 217 bands, k·p interpolation between the k-points, spin-polarised): 85 s on 16 vCPUs (Intel Xeon)."]}}